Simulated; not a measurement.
{"formula": "Al4SiC4", "space_group": "P6_3mc", "property": "doping limits", "method": {"name": "r²SCAN supercells of the charged native defects, at one k-point, corrected for their size, and set against HSE06's band edges", "program": "VASP 6.6.1, with our DFT code for the band edges and the permittivity, and pydefect 0.10.1 for the correction", "known_error": "Where two crystals' limits differed by 0.75 eV or more, the one with the lower value had reached the higher measured carrier density in 26 of 26 p-type pairs, mostly against three oxides, and 36 of 47 n-type ones, and in wide gaps the limits can be too hopeful by 0.7 eV or more."}, "notes": ["The limits are from vacancies of Al, Si and C; interstitial Al, Si and C; the antisites C on Al, Si on Al, Al on C and Al on Si. Of the sites of Al and C, only three each were calculated. Net charges are in brackets, with any spin. With its electrons paired, each is taken at its usual charges, or, if it has none, at growing charges of both signs, up to one that is too great for it, and beyond 4 only as far as its ions' full charges lead. Unpaired electrons are tried where one of those states has a level for them. A listed state needn't be the defect's stable one anywhere in the gap, and at a high charge may include carriers that the host traps beside it. The supercell has 126 atoms, and its images lie 8.7 Å apart. There, at one mean-value k-point, away from Γ, VASP relaxed 68 defect structures with PBEsol, and then, with r²SCAN, each defect's best at each charge that it held. A relaxation stops, often at its first step in the second functional, once it is predicted to gain under 4 meV more in the first or 8 meV in the second, and that gain is counted. One that runs out of steps may have up to 50 meV left. The size correction (after Kumagai and Oba) uses a static permittivity of 13.6 to 16.2 by axis.", "A limit is the Fermi level at which the first of these native defects costs nothing, and says nothing of whether a dopant dissolves or is shallow.", "The remaining notes are on the crystal's structure and ground state.", "The gap in r²SCAN is typically 20 to 30% too narrow, by our tests."], "caution": "The crystal's structure or ground state is in some doubt; see the notes after the results.", "structure": {"cell": {"a": 3.276, "c": 21.689}, "sites": [["Al", "2a", 0, 0, 0], ["Al", "2b", "1/3", "2/3", 0.0849], ["Al", "2b", "1/3", "2/3", 0.3035], ["Al", "2b", "1/3", "2/3", 0.8956], ["Si", "2a", 0, 0, 0.1858], ["C", "2a", 0, 0, 0.1], ["C", "2a", 0, 0, 0.3488], ["C", "2b", "1/3", "2/3", 0.2132], ["C", "2b", "1/3", "2/3", 0.9836]], "relaxed_in": "r²SCAN", "starting_structure": "a measured one from the Crystallography Open Database"}, "values": {"host_band_gap_eV": 1.94, "p_type_limit_above_valence_band_eV": 1.2, "n_type_limit_below_conduction_band_eV": 0.8, "growth_for_these_limits": "the best for each doping"}, "ground_state": {"method": "r²SCAN", "program": "our DFT code", "energy_above_hull_meV_per_atom": 51, "magnetic_order": "none"}, "notes_on_the_results": {"notes": ["Aligned by the mean electrostatic potential, HSE06's valence-band top lies 0.50 eV below r²SCAN's, and its conduction-band bottom 0.03 eV below r²SCAN's, whose gap is 1.47 eV with the supercell's settings. The chemical potentials are bounded by the crystal's competing phases, calculated in our DFT code with r²SCAN at 0 K. Any lower form of its own formula is ignored. These energies put the crystal 51 meV per atom above its competing phases of other formulas, so it is taken as level with them, which narrows the chemical potentials' range or fixes them. No growth is in equilibrium with so unstable a crystal. Its own atoms' chemical potentials are on average 0.05 eV higher than those that are used, and one element's may be many times that, which could shift a limit either way.", "p-type limit: 1.20 eV, counted from the valence-band top into the gap. With the Fermi level there, Si on Al (+) costs nothing. This is with chemical potentials, counted from the elements at 0 K, of −0.39 eV for Al, −0.60 eV for Si and 0.00 eV for C, in equilibrium with elemental C, solid Al₄C₃ from the Materials Project and solid SiC from the Materials Project.", "In that growth, with the Fermi level at the valence-band top, the formation energies, in the order in which the donors would pin it, are −1.20 eV for Si on Al (+), −0.35 eV for the C vacancy (2+), 0.43 eV for interstitial Si (4+), 0.38 eV for interstitial Al (3+), 1.22 eV for interstitial C (4+), 0.94 eV for interstitial Si (3+, spin 1/2), 1.67 eV for interstitial C (3+, spin 1/2), 1.51 eV for interstitial Al (2+, spin 1/2), 1.59 eV for interstitial Si (2+), 2.15 eV for interstitial C (2+), 1.14 eV for the C vacancy (+, spin 1/2) and 1.81 eV for C on Al (+). Si on Al (+) has 4 C at 1.83 to 2.02 Å, where Al had 4 C at 1.92 to 2.17 Å.", "n-type limit: 0.80 eV, counted from the conduction-band bottom into the gap. With the Fermi level there, Al on Si (−) costs nothing. This is with chemical potentials, counted from the elements at 0 K, of 0.00 eV for Al, −0.09 eV for Si and −0.51 eV for C, in equilibrium with elemental Al, solid Al₄C₃ from the Materials Project and solid SiC from the Materials Project.", "In that growth, with the Fermi level at the conduction-band bottom, the formation energies, in the order in which the acceptors would pin it, are −0.80 eV for Al on Si (−), 0.54 eV for the Al vacancy (3−), 1.36 eV for the Al vacancy (2−, spin 1/2), 1.73 eV for the C vacancy (2−), 4.04 eV for the Si vacancy (4−), 4.24 eV for the Si vacancy (3−, spin 1/2), 2.91 eV for interstitial C (2−), 2.30 eV for the C vacancy (−, spin 1/2), 4.84 eV for the Si vacancy (2−, spin 1), 3.62 eV for interstitial C (−, spin 1/2), 3.84 eV for Al on C (−) and 6.21 eV for the Si vacancy (−, spin 3/2). Al on Si (−) has 4 C at 1.98 to 2.09 Å, where Si had 4 C at 1.86 to 1.98 Å.", "The C vacancy (4+), the C vacancy (3+) and interstitial C (5+) are left out, since each doesn't hold that charge here, and takes electrons from the valence band or from distant atoms. The C vacancy (4−), the C vacancy (3−), interstitial C (4−) and interstitial C (3−) are left out, since each doesn't hold that charge here, and gives electrons to the conduction band or to distant atoms. Whether a defect holds a charge was tested only in PBEsol or r²SCAN, so a state that is left out might be held with the Fermi level between r²SCAN's band edge and HSE06's. A hole or an electron in a wide orbital that is made of a band's own states is taken to move with that band's edge from r²SCAN to HSE06. The formation energies above include that change, which is 0.50 eV for the Si vacancy (−, spin 3/2).", "The remaining notes are on the crystal's structure and ground state.", "Learned potentials relaxed some other structures of this formula and put them higher, and DFT didn't calculate them, so one may still be lower."]}, "run_times": {"this_property": ["Our DFT code, r²SCAN single point (18 atoms, 98 k-points): 9 s on 4 vCPUs (Intel Xeon).", "Our DFT code, HSE06 single point (18 atoms, 128 k-points): 42 s on 16 vCPUs (AMD EPYC).", "Our DFT code, r²SCAN single point with band energies (18 atoms, 162 k-points, bands at 4 k-points): 12 s on 4 vCPUs (AMD EPYC).", "Our DFT code, r²SCAN DFPT Γ-point phonons, permittivity and Born charges with their ground state (18 atoms, 128 k-points, further k-points of its own for the field's response): 30 s on 16 vCPUs (AMD EPYC).", "pydefect, finite-size charge corrections, 94 runs: 2 to 4 s each on 4 vCPUs, summing to 5.0 min.", "Its runs, timed or not, include those on the perfect crystal, and any on an element, but not those behind its hull of competing phases."]}}